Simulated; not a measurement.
{"material": "amorphous SiO₂/largely crystalline HfO₂ with an oxide layer of 50% Dy and 50% Gd, at 3.6×10¹⁴ cations/cm²", "family": "thinner and thicker dipole layers between amorphous silica and largely crystalline hafnia", "design": {"dopant": "Dy", "codopant": "Gd", "share": 50, "cations": 4}, "added_cations_1e14_per_cm2": {"Dy": 1.81, "Gd": 1.81}, "method": "Learned potentials made this structure. NEP89 quenched the two films, and PET-MAD relaxed them, and then, with every mass set to 25 u, melted the middle of the stack at 5000 K, held it at 3200 K for 4.5 ps, cooled it to 1400 K in 9 ps and then to 100 K, and relaxed it. r²SCAN in VASP at 420 eV (PAW, Γ point, dipole correction) then relaxed it for up to 12 steps, towards 0.12 eV/Å. Atoms tagged 0 stayed where the potentials put them, and those tagged 2 moved as one body. A threshold shift is the vacuum step of a blank, which is the same stack with a layer of HfO₂, less this stack's. The learned potential is poor for open 4f shells, so it melted Y in place of Dy, and only the DFT relaxation tells the two apart. There Dy is trivalent, with its 4f electrons held in the core, so their levels are left out of the gap. The learned potential is poor for open 4f shells, so it melted Y in place of Gd, and only the DFT relaxation tells the two apart. There Gd is trivalent, with its 4f electrons held in the core, so their levels are left out of the gap. Our DFT code has no PAW file of Eu, Gd or Yb with 4f in the core, so VASP calculated these cells. The undoped ones are our DFT code's. The blank's layer has as many cations as this one. What HSE06 adds to the blank is taken from a blank with eight. No cell was tested for whether bonds still join the silica to the hafnia.", "check_against_measurements": "At this dose the method failed its check. With La, Al and Y, mean shifts from the blank were 0.165 V off, where predicting no shift gives 0.166, though the three came out in the measured order. From the stack with no layer, which wasn't the check's zero, they were 0.05 V off. The measured values were interpolated or scaled from other doses, and the other elements and quantities are unchecked at this one. Measured with Dy alone, in other stacks: about −0.25 V from a 1 nm cap, of which an unknown share reached the interface (Van Elshocht et al., Journal of Vacuum Science and Technology B 27, 209, 2009). Measured with Gd alone, in other stacks: about −0.35 V from a cap of unknown dose, though +0.11 V without the gate's silicon overlayer (Caraveo-Frescas et al., Applied Physics Letters, 2012).", "limits": "There is no silicon channel, gate metal or fixed charge, and the layer was put at the interface by hand. The potentials have no explicit long-range electrostatics. PET-MAD's energies favour large dipoles more than r²SCAN's do, so it probably exaggerates differences between layers. The slab's free faces can set its gap. The melt's height is fixed by an assumed volume for each oxide, which the added thickness mostly repeats.", "note": "This is one small glass. Its step scatters from glass to glass by 0.6 to 1.2 V, depending on the layer, so only the mean of many is a prediction. A state's shares are of its weight inside VASP's PAW spheres, and another division would give other shares.", "caution": "Some of these results are doubtful; see the notes after them.", "zero_of_the_shifts": "The blank only adds HfO₂ to HfO₂, which should shift nothing, yet its vacuum step lies 0.21 ± 0.05 V from that of the stack with no layer, for an unknown cause. So the zero of these shifts is unsure by about that much, and those from the blank were mostly more negative than the measured ones.", "threshold_shift_of_all_cells_V": {"mean": -0.305, "standard_error": 0.072, "cells": 127, "mean_from_the_stack_with_no_layer": -0.09}, "r2SCAN": {"vacuum_step_hafnia_less_silica_eV": -1.841, "slab_gap_eV": 4.093, "highest_filled_state_shares": {"O": 0.94, "Si": 0.01, "Hf": 0.01, "Dy": 0.01, "Gd": 0.04}, "lowest_empty_state_shares": {"O": 0.13, "Si": 0.0, "Hf": 0.87, "Dy": 0.0, "Gd": 0.0}, "threshold_shift_V": 0.854, "largest_force_left_eV_per_angstrom": 0.137, "dopants": {"Dy": {"effective_coordination_number": 3.81, "oxygen_bond_angstrom": 2.185, "share_of_its_oxygens_on_Si": 1.0, "share_of_its_oxygens_on_Hf": 0.25}, "Gd": {"effective_coordination_number": 5.09, "oxygen_bond_angstrom": 2.28, "share_of_its_oxygens_on_Si": 0.89, "share_of_its_oxygens_on_Hf": 0.22}}, "Si_O_Si_bridges": 38, "oxygens_on_one_Si": 20, "O_O_bonds": 0}, "structure_from_the_learned_potentials": {"cell_angstrom": [10.5, 10.5, 28.0], "elements": "O O Si O O O O O O Si Si O Si Si Si O O O Si O O O Si O O O Si Si O O Si O O O Si O Si O O Si O O O O O Si O Si O Si Si O O Si Si Si O O O O O Si O O O O Si Si O O O O Hf Hf O Hf O O Hf O Hf O O Hf Hf O Hf O Hf O O O O O O Hf O O O O O Hf O Hf O O Hf Hf O O Hf O O O O O O O O O Hf O O O O Hf O O Hf Hf Hf O O Hf O Hf Hf O O O O O Hf O Dy O O O O Gd Dy Gd O O", "tags": "1000010001111101010001000001111010010001110111011001110010010001001010101112121211112221212222111111221111212121222121221211221211112222222211221111111111", "positions_angstrom": [[6.194, 2.048, 12.069], [2.27, 1.735, 8.418], [4.449, 5.534, 6.22], [8.019, 7.15, 5.228], [8.524, 3.012, 6.452], [0.604, 4.563, 10.554], [5.318, 6.712, 5.48], [0.569, 9.319, 8.668], [6.514, 10.289, 7.718], [2.775, 0.748, 9.615], [1.562, 7.745, 14.183], [5.852, 8.694, 9.796], [0.313, 1.037, 11.631], [4.6, 10.127, 15.659], [6.81, 8.898, 8.536], [4.838, 6.049, 17.072], [5.598, 1.404, 5.855], [8.366, 9.031, 9.227], [6.651, 0.181, 6.12], [6.735, 7.722, 7.426], [9.37, 0.597, 7.872], [5.999, 9.719, 14.887], [8.494, 4.187, 7.565], [1.124, 5.967, 8.343], [9.398, 8.479, 6.919], [2.342, 7.92, 7.197], [1.857, 1.486, 6.83], [9.753, 3.695, 10.214], [4.083, 1.341, 10.326], [3.798, 3.994, 15.042], [6.937, 5.038, 11.115], [7.057, 4.287, 8.265], [3.384, 5.138, 12.63], [2.818, 5.676, 6.126], [5.484, 4.293, 8.61], [0.989, 1.581, 13.029], [4.62, 2.615, 6.353], [8.17, 0.663, 5.683], [8.886, 5.684, 7.149], [6.082, 7.894, 11.211], [10.024, 1.198, 15.48], [4.692, 7.336, 11.777], [1.88, 10.378, 6.598], [2.788, 7.601, 15.21], [10.011, 2.27, 10.918], [1.086, 6.038, 9.963], [4.791, 5.529, 7.816], [2.848, 3.698, 16.318], [4.993, 10.389, 12.397], [1.972, 9.331, 7.832], [1.638, 6.504, 6.877], [8.386, 4.371, 10.757], [2.143, 7.475, 12.687], [3.253, 6.56, 11.915], [9.27, 1.555, 6.548], [6.573, 7.714, 5.806], [0.002, 7.087, 10.486], [0.367, 1.914, 6.271], [4.869, 4.063, 5.621], [3.796, 2.337, 12.764], [4.868, 2.918, 7.954], [9.285, 6.987, 6.266], [3.149, 9.836, 8.824], [6.656, 4.926, 12.665], [9.59, 3.572, 8.593], [6.321, 9.27, 5.333], [4.709, 1.351, 11.829], [9.541, 9.507, 8.175], [1.568, 0.572, 10.689], [3.066, 2.214, 6.033], [2.605, 6.35, 10.426], [0.346, 6.641, 5.875], [6.824, 1.744, 16.889], [9.772, 6.943, 16.333], [8.837, 8.182, 17.657], [3.119, 0.664, 21.235], [0.791, 3.029, 18.27], [8.369, 9.756, 20.756], [4.789, 9.85, 18.62], [6.618, 7.351, 22.769], [8.256, 4.434, 18.489], [7.766, 10.367, 16.794], [0.369, 6.721, 14.625], [1.535, 9.451, 18.606], [10.119, 5.912, 21.246], [3.115, 4.538, 22.72], [8.372, 3.247, 22.342], [6.398, 3.513, 17.774], [4.87, 8.499, 22.34], [6.736, 5.616, 19.147], [1.37, 7.028, 20.954], [4.868, 1.783, 20.949], [4.87, 7.03, 20.951], [3.117, 9.788, 22.703], [8.949, 5.245, 16.844], [8.175, 9.701, 18.715], [2.017, 5.131, 16.709], [8.169, 7.569, 15.261], [1.791, 2.64, 15.619], [10.097, 0.154, 18.952], [10.118, 7.35, 22.769], [3.119, 5.911, 21.246], [4.621, 8.776, 16.63], [4.939, 4.742, 18.513], [6.671, 2.06, 14.959], [3.328, 0.129, 14.897], [6.618, 5.914, 21.243], [10.397, 1.556, 17.36], [10.123, 2.098, 22.763], [3.099, 5.722, 19.118], [8.369, 8.502, 22.341], [3.606, 3.382, 17.703], [8.374, 4.506, 20.763], [1.373, 1.782, 20.944], [1.365, 9.754, 20.756], [8.61, 2.429, 17.81], [6.621, 9.794, 22.712], [3.059, 0.35, 19.147], [4.874, 9.755, 20.757], [10.124, 4.54, 22.72], [1.305, 4.821, 18.658], [3.119, 2.094, 22.769], [3.272, 8.4, 18.657], [10.044, 5.558, 19.151], [4.865, 4.504, 20.764], [4.868, 3.247, 22.344], [5.024, 0.661, 16.918], [6.62, 4.541, 22.714], [3.142, 7.078, 17.057], [6.912, 8.516, 16.371], [1.303, 0.524, 14.86], [1.055, 7.642, 17.553], [8.368, 7.031, 20.952], [10.121, 0.663, 21.236], [6.619, 2.1, 22.765], [1.369, 8.498, 22.341], [6.619, 0.665, 21.238], [3.122, 7.348, 22.772], [10.118, 9.792, 22.711], [8.37, 1.782, 20.95], [6.583, 0.571, 19.101], [6.45, 8.581, 18.417], [1.372, 3.247, 22.342], [1.369, 4.503, 20.761], [9.195, 8.332, 11.472], [9.707, 10.37, 11.871], [1.358, 0.053, 16.967], [5.619, 4.499, 10.222], [7.12, 8.753, 12.138], [6.946, 0.274, 13.189], [2.214, 3.534, 13.435], [5.524, 3.534, 13.722], [0.877, 9.224, 14.177], [7.116, 6.659, 10.769]]}, "structure_after_r2SCAN": {"cell_angstrom": [10.5, 10.5, 28.0], "elements": "O O Si O O O O O O Si Si O Si Si Si O O O Si O O O Si O O O Si Si O O Si O O O Si O Si O O Si O O O O O Si O Si O Si Si O O Si Si Si O O O O O Si O O O O Si Si O O O O Hf Hf O Hf O O Hf O Hf O O Hf Hf O Hf O Hf O O O O O O Hf O O O O O Hf O Hf O O Hf Hf O O Hf O O O O O O O O O Hf O O O O Hf O O Hf Hf Hf O O Hf O Hf Hf O O O O O Hf O Dy O O O O Gd Dy Gd O O", "tags": "1000010001111101010001000001111010010001110111011001110010010001001010101112121211112221212222111111221111212121222121221211221211112222222211221111111111", "positions_angstrom": [[6.064, 2.022, 12.123], [2.27, 1.735, 8.418], [4.449, 5.534, 6.22], [8.019, 7.15, 5.228], [8.524, 3.012, 6.452], [0.568, 4.557, 10.585], [5.318, 6.712, 5.48], [0.569, 9.319, 8.668], [6.514, 10.289, 7.718], [2.786, 0.741, 9.586], [1.187, 7.485, 14.012], [5.848, 8.638, 9.798], [0.227, 0.93, 11.461], [4.186, 9.712, 15.484], [6.81, 8.898, 8.536], [4.262, 5.619, 16.98], [5.598, 1.404, 5.855], [8.348, 9.025, 9.19], [6.651, 0.181, 6.12], [6.735, 7.722, 7.426], [9.37, 0.597, 7.872], [5.662, 9.475, 14.78], [8.494, 4.187, 7.565], [1.124, 5.967, 8.343], [9.398, 8.479, 6.919], [2.342, 7.92, 7.197], [1.857, 1.486, 6.83], [9.725, 3.683, 10.206], [4.091, 1.348, 10.281], [3.345, 3.847, 14.957], [6.908, 4.984, 11.142], [7.057, 4.287, 8.265], [3.47, 4.949, 12.577], [2.818, 5.676, 6.126], [5.484, 4.293, 8.61], [0.803, 1.39, 12.922], [4.62, 2.615, 6.353], [8.17, 0.663, 5.683], [8.886, 5.684, 7.149], [6.082, 7.842, 11.217], [9.549, 0.802, 15.151], [4.674, 7.264, 11.8], [1.88, 10.378, 6.598], [2.227, 7.361, 15.218], [9.998, 2.236, 10.838], [1.071, 6.033, 9.966], [4.791, 5.529, 7.816], [2.342, 3.347, 16.115], [4.912, 10.307, 12.334], [1.972, 9.331, 7.832], [1.638, 6.504, 6.877], [8.36, 4.313, 10.792], [2.064, 7.16, 12.691], [3.281, 6.396, 11.895], [9.27, 1.555, 6.548], [6.573, 7.714, 5.806], [0.008, 7.092, 10.522], [0.367, 1.914, 6.271], [4.869, 4.063, 5.621], [3.625, 2.179, 12.728], [4.868, 2.918, 7.954], [9.285, 6.987, 6.266], [3.149, 9.836, 8.824], [6.595, 4.84, 12.689], [9.59, 3.572, 8.593], [6.321, 9.27, 5.333], [4.63, 1.28, 11.803], [9.541, 9.507, 8.175], [1.573, 0.554, 10.641], [3.066, 2.214, 6.033], [2.618, 6.242, 10.412], [0.346, 6.641, 5.875], [6.256, 1.339, 16.841], [9.302, 6.536, 16.107], [8.317, 7.751, 17.394], [2.594, 0.095, 21.06], [0.214, 2.351, 17.874], [7.843, 9.187, 20.582], [4.279, 9.329, 18.42], [6.092, 6.782, 22.595], [7.732, 4.027, 18.29], [7.458, 10.067, 16.717], [-0.082, 6.497, 14.345], [1.001, 9.051, 18.384], [9.593, 5.343, 21.072], [2.589, 3.968, 22.545], [7.847, 2.678, 22.168], [5.805, 3.087, 17.651], [4.345, 7.93, 22.166], [6.198, 5.151, 19.002], [0.845, 6.459, 20.779], [4.342, 1.213, 20.775], [4.344, 6.461, 20.777], [2.591, 9.219, 22.528], [8.363, 4.899, 16.654], [7.657, 9.185, 18.577], [1.386, 4.696, 16.569], [7.745, 7.212, 15.011], [1.477, 2.258, 15.272], [9.577, -0.385, 18.802], [9.592, 6.781, 22.594], [2.594, 5.342, 21.072], [4.256, 8.333, 16.404], [4.393, 4.311, 18.386], [6.243, 1.809, 14.969], [2.891, -0.322, 14.728], [6.093, 5.345, 21.069], [9.63, 0.933, 17.09], [9.597, 1.528, 22.588], [2.517, 5.2, 18.968], [7.844, 7.932, 22.166], [2.966, 2.992, 17.566], [7.848, 3.937, 20.589], [0.848, 1.212, 20.77], [0.839, 9.184, 20.581], [8.04, 2.063, 17.672], [6.096, 9.224, 22.538], [2.562, -0.156, 18.972], [4.349, 9.185, 20.582], [9.598, 3.971, 22.546], [0.825, 4.05, 18.497], [2.594, 1.525, 22.595], [2.741, 7.946, 18.415], [9.585, 4.891, 18.955], [4.339, 3.935, 20.589], [4.343, 2.678, 22.17], [4.504, 0.22, 16.8], [6.094, 3.971, 22.54], [2.536, 6.577, 16.954], [6.521, 8.162, 16.143], [0.93, 0.265, 14.65], [0.469, 7.275, 17.378], [7.842, 6.462, 20.777], [9.595, 0.093, 21.062], [6.093, 1.531, 22.591], [0.844, 7.928, 22.166], [6.093, 0.096, 21.063], [2.596, 6.779, 22.598], [9.593, 9.222, 22.537], [7.845, 1.212, 20.775], [6.069, 0.044, 18.957], [5.976, 8.119, 18.18], [0.846, 2.677, 22.168], [0.844, 3.933, 20.586], [9.298, 8.206, 11.806], [9.634, 10.271, 11.617], [0.771, -0.364, 16.729], [5.6, 4.464, 10.227], [7.113, 8.695, 12.165], [6.826, 0.217, 13.243], [2.004, 3.36, 13.201], [5.274, 3.542, 13.696], [0.456, 8.945, 13.769], [7.099, 6.591, 10.805]]}, "notes_on_the_results": {"known_limit": "Where our DFT code holds a lanthanide's 4f shell in the core, it uses pslibrary's PAW files with an added f projector. That projector was set by agreement with VASP, so a repeat in VASP isn't wholly independent. "}, "run_times": ["melt and quench of 2 cells with the learned potential PET-MAD, 64 runs (154 atoms): 1,922 to 4,210 s each on 4 vCPUs (AMD EPYC, Intel Xeon).", "r²SCAN relaxation in VASP, 128 runs (154 atoms): 624 to 10,352 s each on 16 vCPUs (AMD EPYC, Intel Xeon).", "HSE06 single point in VASP, 4 runs (154 atoms): 999 to 1,909 s each on 16 vCPUs (AMD EPYC, Intel Xeon)."]}